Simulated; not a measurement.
{"formula": "Mo4Co2C", "space_group": "Fd-3m", "property": "Bader charges", "method": {"name": "r²SCAN, with Bader's analysis of the density", "program": "our DFT code", "known_error": "In our tests on over 100 crystals, our DFT code's and VASP's mean charges of an element differed by 0.01 e in the median, and by about 0.3 e at most, in perchlorates, where our DFT code's match a calculation with all the electrons."}, "notes": ["Sites are numbered by element in the order of the structure's list, and are given only where an element's atoms differ by 0.05 e or more.", "A Bader charge is not an oxidation state: in a salt it's usually smaller, and in an alloy it also counts how the atoms share the space.", "Our own script averages the atoms' charges, and gives any maximum of the density on a bond between two like atoms of a non-metal or metalloid to those atoms.", "Electrons between the atoms, as in an electride, count as an atom's unless the density has a maximum there.", "The remaining notes are on the crystal's structure and ground state.", "r²SCAN puts the magnetic metals Cr, Fe and Co too low in energy beside many of their compounds, so one that has been made can seem unstable, most of all where that element is among its competing phases.", "r²SCAN can give a metal moments that are too large, or that the real one lacks, and can choose the wrong order."], "values": {"mean_charges_e": {"Mo": 0.63, "Co": -0.45, "C": -1.62}, "charges_of_unlike_sites_e": {"Mo1": 0.35, "Mo2": 0.72}, "mean_basin_volumes_Å3": {"Mo": 13.9, "Co": 11.8, "C": 9.5}}, "structure": {"origin_choice": 2, "cell": {"a": 11.242}, "sites": [["Mo", "16c", 0, 0, 0], ["Mo", "48f", 0.4353, 0.125, 0.125], ["Co", "32e", 0.2059, 0.2059, 0.2059], ["C", "16d", 0.5, 0.5, 0.5]], "relaxed_in": "r²SCAN", "starting_structure": "a calculated one from the Materials Project"}, "ground_state": {"method": "r²SCAN", "program": "our DFT code", "energy_above_hull_meV_per_atom": 47, "magnetic_order": "ferromagnetic"}, "run_times": {"this_property": ["Our DFT code, r²SCAN single point with Bader charges (28 atoms, 8×8×8 k-mesh, spin-polarised): 79 s on 16 vCPUs (AMD EPYC)."]}}